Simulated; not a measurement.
{"formula": "NbCrB2", "space_group": "Amm2", "property": "Bader charges", "method": {"name": "r²SCAN, with Bader's analysis of the density", "program": "our DFT code", "known_error": "In our tests on over 100 crystals, our DFT code's and VASP's mean charges of an element differed by 0.01 e in the median, and by about 0.3 e at most, in perchlorates, where our DFT code's match a calculation with all the electrons."}, "notes": ["Sites are numbered by element in the order of the structure's list, and are given only where an element's atoms differ by 0.05 e or more.", "A Bader charge is not an oxidation state: in a salt it's usually smaller, and in an alloy it also counts how the atoms share the space.", "Our own script averages the atoms' charges, and gives any maximum of the density on a bond between two like atoms of a non-metal or metalloid to those atoms.", "Electrons between the atoms, as in an electride, count as an atom's unless the density has a maximum there.", "The remaining notes are on the crystal's structure and ground state.", "r²SCAN puts the magnetic metals Cr, Fe and Co too low in energy beside many of their compounds, so one that has been made can seem unstable, most of all where that element is among its competing phases."], "caution": "The crystal's structure or ground state is in some doubt; see the notes after the results.", "structure": {"cell": {"a": 3.032, "b": 3.127, "c": 8.344}, "sites": [["Nb", "2a", 0, 0, 0], ["Cr", "2b", 0.5, 0, 0.2909], ["B", "2a", 0, 0, 0.7141], ["B", "2b", 0.5, 0, 0.5988]], "relaxed_in": "r²SCAN", "starting_structure": "a guess, made by putting other elements into another crystal's structure, and relaxing or resizing it with learned potentials"}, "values": {"mean_charges_e": {"Nb": 1.23, "Cr": 0.68, "B": -0.96}, "charges_of_unlike_sites_e": {"B1": -0.88, "B2": -1.03}, "mean_basin_volumes_Å3": {"Nb": 11.9, "Cr": 9.9, "B": 8.8}}, "ground_state": {"method": "r²SCAN", "program": "our DFT code", "energy_above_hull_meV_per_atom": 97, "magnetic_order": "antiferromagnetic", "kind_of_order_is_decided_in_this_method": false}, "notes_on_the_results": {"notes": ["The remaining notes are on the crystal's structure and ground state.", "The magnetic order is undecided, since the lowest states are too close to rank with confidence. DFT often gives a metal weak moments that the real one lacks, so this one's may not be real."]}, "run_times": {"this_property": ["Our DFT code, r²SCAN single point with Bader charges (8 atoms, 2,688 k-points, spin-polarised): 6.2 min on 16 vCPUs (Intel Xeon)."]}}